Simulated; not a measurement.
{"formula": "Ti3VZn2", "space_group": "P4/mmm", "property": "electric field gradients and quadrupole couplings", "method": {"name": "r²SCAN", "program": "dft", "known_error": "In our tests on 74 crystals, none a known magnet or with a U, 83 quadrupole couplings lay typically 10% from the measured ones, but small ones can be far off, and in four salts with nearly degenerate d orbitals Fe's Mössbauer splittings were mostly 1.6 to 3 times too large."}, "notes": ["The gradients are for atoms at rest. Vzz is the tensor's principal value of largest size. A coupling is the size of eQVzz/h, for the isotope's tabulated quadrupole moment Q (Stone, IAEA, INDC(NDS)-0833, 2021). A site's number counts its element's sites in the structure's order.", "The gradients are those of the magnetic state, whose order, uneven filling of the orbitals or slight distortion can give a site a gradient or an asymmetry that the structure's symmetry forbids. Where it makes a site's atoms differ, the largest is given. An NQR line leaves out the hyperfine field of that order, which would split it.", "The remaining notes are on the crystal's structure and ground state.", "r²SCAN can give a metal moments that are too large, or that the real one lacks, and can choose the wrong order."], "caution": "Some of these results are doubtful; see the notes after them.", "structure": {"cell": {"a": 3.149, "c": 9.435}, "sites": [["Ti", "1a", 0, 0, 0], ["Ti", "2g", 0, 0, 0.3329], ["V", "1d", 0.5, 0.5, 0.5], ["Zn", "2h", 0.5, 0.5, 0.1688]], "relaxed_in": "r²SCAN", "starting_structure": "a calculated one from the Alexandria database"}, "values": {"sites": {"Ti1": {"Vzz_1e21_V_per_m2": 0.61, "asymmetry": 1.0, "isotope": "49Ti", "quadrupole_coupling_size_MHz": 3.67, "highest_NQR_line_MHz": 0.702}, "Ti2": {"Vzz_1e21_V_per_m2": -0.34, "asymmetry": 0.44, "isotope": "49Ti", "quadrupole_coupling_size_MHz": 2.02, "highest_NQR_line_MHz": 0.424}, "V": {"Vzz_1e21_V_per_m2": 3.08, "asymmetry": 0.32, "Vzz_axis": "along c", "isotope": "51V", "quadrupole_coupling_size_MHz": 3.88, "highest_NQR_line_MHz": 0.822}, "Zn": {"Vzz_1e21_V_per_m2": -0.76, "asymmetry": 0.87, "isotope": "67Zn", "quadrupole_coupling_size_MHz": 2.24, "highest_NQR_line_MHz": 0.606}}}, "ground_state": {"method": "r²SCAN", "program": "dft", "energy_above_hull_meV_per_atom": 3, "magnetic_order": "antiferromagnetic"}, "notes_on_the_results": {"notes": ["By Löwdin's projections, V's d orbitals hold 3.92 electrons, and dxy + dx²−y² − (dxz + dyz)/2 − dz² is −0.03, with z along the axis of Vzz. These counts move charge from anions to cations, so they compare only between sites with like neighbours, and to about 0.03 electron. A positive imbalance makes Vzz more positive, but uneven p orbitals, which aren't counted, often outweigh it.", "At Ti1, Ti2 and Zn, a coarser mesh of k-points may change the gradient by up to a quarter, or by 0.04 × 10²¹ V/m² where it is small.", "Where the asymmetry is near 1, Vzz's sign and axis say little.", "The remaining notes are on the crystal's structure and ground state.", "In its magnetic order, a distortion strains the crystal by up to 1.7%, which is averaged out in the structure that is given."]}, "run_times": {"this_property": ["r²SCAN single point with electric field gradients, 2 runs (24 atoms, spin-polarised): 52 s (240 k-points) and 86 s (490 k-points) on 16 vCPUs (AMD EPYC).", "r²SCAN single point (24 atoms, 256 k-points, spin-polarised): 81 s on 16 vCPUs (AMD EPYC).", "Together these used 58 vCPU-minutes."]}}